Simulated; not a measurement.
{"formula": "Li2GeO3", "space_group": "Cmc2_1", "property": "point defect", "of": {"defect": "O vacancy", "site": ["O", "8b", 0.1532, 0.1813, 0.3974]}, "method": {"name": "DD-RSH-CAM supercell at one k-point, with the atoms held where r²SCAN left them after a search in PBEsol, and corrected for its size", "program": "VASP 6.6.1, with our DFT code for the band gap and the permittivities, and pydefect 0.10.1 for the correction", "known_error": "Seven anion vacancies' levels were 0.2 eV from measured ones on average."}, "notes": ["Only the nearest neighbours are listed, so longer bonds may be left out.", "In our tests on nine oxides of Zn, Cd or main-group metals, DD-RSH-CAM's gap was always wider than the measured one, by 0.7 eV on average. So this gap may be too wide, and levels may lie nearer one edge or both than is given.", "The remaining notes are on the crystal's structure and ground state.", "The gap in r²SCAN is typically 20 to 30% too narrow, by our tests."], "caution": "Some of these results are doubtful; see the notes after them.", "values": {"host_band_gap_eV": 8.1, "stable_charges": [2, 0], "further_charges_may_be_stable": true, "transition_levels": [{"charges": "+2/0", "above_valence_band_eV": 4.06, "below_conduction_band_eV": 4.03}]}, "structure": {"cell": {"a": 9.583, "b": 5.449, "c": 4.852}, "sites": [["Li", "8b", 0.1755, 0.158, 0], ["Ge", "4a", 0, 0.3209, 0.4912], ["O", "4a", 0, 0.3655, 0.8621], ["O", "8b", 0.1532, 0.1813, 0.3974]], "relaxed_in": "r²SCAN", "starting_structure": "a measured one from the Crystallography Open Database"}, "ground_state": {"method": "r²SCAN", "program": "our DFT code", "energy_above_hull_meV_per_atom": 5, "magnetic_order": "none"}, "notes_on_the_results": {"notes": ["Charges from +2 to 0 were calculated, in a supercell of 72 atoms whose images lie 9.6 Å apart. There, at one mean-value k-point, away from Γ, VASP relaxed eight defect structures with PBEsol, and then, with r²SCAN, the best at each charge that the defect held. A relaxation stops, often at its first step in the second functional, once it is predicted to gain under 4 meV more in the first or 8 meV in the second, and that gain is counted. One that runs out of steps may have up to 50 meV left. The size correction (after Kumagai and Oba) uses a static permittivity of 5.8 to 7.5 by axis. Of two sites it is on the one that is lowest at a charge of +2, by 1.41 eV in PBEsol. Its other charges were started only there, and on another site its levels may differ.", "VASP then ran DD-RSH-CAM on three of the defect's structures and on the perfect cell, with the atoms held. Those are the states that were stable in r²SCAN or might become so, and the hybrid hasn't tested any other charge. The valence-band top is the perfect cell's highest level, moved by r²SCAN's step from its k-point to the true top, and the gap of 8.1 eV is DD-RSH-CAM's by our DFT code. DD-RSH-CAM's share of exact exchange falls from 100% at short range to 35% at long range, which is the inverse of the crystal's electronic permittivity, and is half way between at 0.3 Å.", "As the Fermi level rises through the gap, the defect's charge goes from +2 to 0. (+2/0) lies 4.06 eV above the valence-band top and 4.03 eV below the conduction-band bottom. It takes more than one electron at once (negative U), and there the charge +1 lies 0.16 eV higher. No negative state was found to be stable in the gap.", "Counting from the valence-band top, the study from r²SCAN's energies, in HSE06's gap of 5.7 eV, has (+2/0) at 2.11 eV. That puts (+2/0) 3.56 eV below HSE06's conduction-band bottom.", "At a charge of +2, one Ge atom nearby moves 1.1 Å away from the site, and then has 4 O at 1.71 to 1.91 Å. At a charge of 0, its nearest Ge (at first 1.72 Å away) moves about 0.3 Å inwards, and its 3 nearest Li (at first 1.93 Å away) move by 0.1 to 0.4 Å outwards.", "At a charge of +1, DD-RSH-CAM leaves a force of 1.8 eV/Å, net of any in the perfect cell, on an atom of a localised state that misses being stable by 0.16 eV, so that state might gain up to some tenths of an eV by relaxing.", "No run was made at a negative charge, since the search stops where PBEsol shows no level of the defect's own for more electrons, so such a state isn't ruled out.", "The remaining notes are on the crystal's structure and ground state.", "The crystal lies 5 meV per atom above another structure of this formula, one built by analogy with a form of Li₂SnO₃, in space group C2/c."]}, "run_times": {"this_property": ["Our DFT code, r²SCAN DFPT permittivity and Born charges with their ground state (12 atoms, 96 k-points, further k-points of its own for the field's response): 11 s on 4 vCPUs (Intel Xeon 6975P-C).", "Our DFT code, RPA@r²SCAN dielectric matrix at one q-point with its ground state (12 atoms, 6 k-points, 1,137 empty bands, 150 eV screening cutoff): 38 s on 16 vCPUs (AMD EPYC).", "Our DFT code, DD-RSH-CAM single point (12 atoms, 48 k-points): 34 s on 16 vCPUs (Intel Xeon Platinum 8175M).", "Our DFT code, DD-RSH-CAM's screened stand-in single point with band energies (12 atoms, 48 k-points, bands at 3 k-points): 46 s on 16 vCPUs (AMD EPYC).", "Our DFT code, r²SCAN single point (12 atoms, 96 k-points): 5 s on 4 vCPUs (Intel Xeon 6975P-C).", "Our DFT code, HSE06 single point with band energies (12 atoms, 48 k-points, bands at 3 k-points): 31 s on 16 vCPUs (AMD EPYC).", "Our DFT code, r²SCAN single point with band energies (12 atoms, 162 k-points, bands at 4 k-points): 13 s on 4 vCPUs (AMD EPYC).", "Our DFT code, r²SCAN DFPT Γ-point phonons, permittivity and Born charges with their ground state (12 atoms, 96 k-points, further k-points of its own for the field's response): 35 s on 4 vCPUs (AMD EPYC 9R45).", "pydefect, finite-size charge corrections, 9 runs: 2 to 3 s each on 4 vCPUs, summing to 21 s.", "Its runs, timed or not, include those on the perfect crystal, and the semilocal search for the defect's structures."]}}